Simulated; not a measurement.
{"material": "amorphous Si₉₅Mg₅ oxynitride with 16% N", "nominal_atomic_percent": {"Mg": 1.78, "N": 10.3, "O": 54.06, "Si": 33.86}, "how_its_cells_were_made": "The learned potential PET-MAD-S 1.6 cooled 6 melts of about 98 atoms (starting temperature 3900 to 4400 K) at 85 to 96 K/ps, with its pressure corrected to DFT's, to 45% of their starting temperature, and then to 300 K in a few ps. VASP, in r²SCAN+rVV10 without spin, then relaxed each glass's atoms and volume at 0 K. Springs kept the hot anions from pairing. So fast a quench leaves more disorder than a real glass has, and the composition may really crystallise or unmix.", "cell": "Number 6 of 6. One cell's values scatter about the glass's.", "atoms_in_the_cell": {"Mg": 2, "N": 10, "O": 53, "Si": 33}, "structure": {"method": "A learned potential's quench, last relaxed in r²SCAN+rVV10 by our DFT code.", "cubic_cell_side_angstrom": 10.938, "positions_angstrom": {"Mg": [[3.12, 10.57, 8.17], [3.27, 2.88, 7.07]], "N": [[4.74, 1.67, 0.55], [3.21, 8.64, 9.51], [5.48, 10.78, 2.73], [1.77, 6.43, 8.12], [3.6, 3.15, 9.21], [1.78, 9.15, 1.05], [5.54, 8.8, 4.98], [2.51, 0.47, 10.21], [6.7, 1.38, 4.71], [4.29, 2.37, 3.13]], "O": [[0.53, 2.49, 10.72], [0.29, 7.97, 5.61], [6.46, 3.99, 4.69], [8.08, 9.94, 3.95], [2.05, 9.77, 5.01], [0.26, 5.67, 4.23], [4.69, 5.6, 3.49], [7.24, 5.98, 3.17], [6.62, 10.9, 10.91], [6.12, 6.28, 5.67], [6.0, 4.38, 8.79], [10.14, 9.69, 2.48], [4.37, 9.85, 0.58], [2.62, 0.89, 6.77], [10.8, 2.7, 2.29], [4.17, 4.37, 1.22], [7.21, 8.14, 7.1], [4.78, 0.64, 9.03], [5.61, 6.7, 1.29], [3.88, 4.94, 7.31], [8.83, 2.68, 0.61], [2.13, 1.63, 1.66], [9.7, 6.51, 9.53], [6.08, 8.24, 9.52], [10.29, 4.72, 0.37], [4.15, 0.11, 4.71], [1.11, 7.8, 3.14], [7.97, 5.91, 0.53], [8.71, 8.86, 9.18], [10.13, 8.41, 0.39], [3.59, 8.81, 3.05], [7.08, 2.01, 9.31], [6.48, 3.35, 1.71], [3.01, 6.69, 1.67], [4.34, 6.11, 9.6], [4.69, 7.73, 7.43], [7.77, 8.22, 1.92], [7.82, 1.07, 2.31], [6.95, 10.46, 8.3], [4.9, 2.47, 6.19], [2.05, 9.06, 7.34], [1.95, 1.38, 4.25], [9.44, 7.58, 3.78], [0.1, 0.1, 0.5], [8.49, 4.25, 9.3], [7.45, 3.09, 6.98], [9.46, 1.21, 4.29], [2.04, 3.82, 3.42], [10.83, 3.27, 4.88], [2.71, 7.04, 5.66], [1.91, 4.5, 6.01], [8.61, 3.41, 3.18], [0.43, 8.59, 9.19]], "Si": [[4.8, 9.55, 3.8], [4.63, 7.63, 9.07], [2.57, 5.83, 6.83], [1.31, 1.17, 0.32], [2.41, 8.08, 2.24], [7.18, 6.7, 1.71], [5.38, 0.08, 1.05], [4.41, 4.63, 8.87], [8.82, 8.86, 3.0], [7.24, 8.87, 8.53], [4.91, 2.98, 1.63], [9.06, 5.32, 10.4], [7.28, 3.44, 8.56], [5.22, 1.14, 3.88], [3.88, 1.71, 10.0], [6.13, 5.5, 4.27], [9.95, 2.64, 3.7], [0.01, 7.24, 4.19], [9.96, 8.06, 9.77], [5.86, 7.79, 6.21], [1.82, 8.41, 5.86], [2.56, 2.32, 3.07], [7.9, 2.64, 1.93], [2.6, 0.32, 5.28], [0.08, 9.55, 1.13], [1.06, 4.35, 4.63], [4.37, 5.85, 1.91], [8.0, 0.61, 3.88], [6.42, 0.56, 9.4], [2.93, 9.74, 10.83], [6.39, 2.78, 5.75], [1.81, 7.97, 8.61], [10.38, 3.17, 0.77]]}}, "density": {"method": "The volume that VASP's r²SCAN+rVV10 gave after the learned potential's quench.", "known_error": "It was 4% from the measured density (root mean square) in 45 oxide glasses and dense films.", "g_per_cm3": 2.49}, "thermal_conductivity": {"method": "Calculated by the harmonic theory of Allen and Feldman, in r²SCAN+rVV10 without spin, by our plane-wave PAW DFT code. That relaxed the cell's atoms again at its volume, to 0.003 eV/Å, and found its force constants by perturbation theory, at 500 eV and Γ. They were interpolated to 4×4×4 wavevectors, with the long-ranged forces of the Born charges. A mode's diffusivity sums its couplings to the others by the heat flux, and we gave that sum's delta function a Gaussian's standard deviation of 1.6 meV, which is four spacings of the lower half of the modes. The modes have Bose–Einstein statistics, and the structure is frozen at every temperature. Anharmonicity, the long free paths of sound waves, any electrons' heat and a film's interfaces are left out.", "known_error": "It usually reads low, and it failed its check on films. For about 55 bulk oxide glasses at room temperature, it gave a median 0.8 of the measured value, and 0.65 to 1.1 for eight in ten. About a quarter of those were measured as diffusivities, which we multiplied by our own heat capacities. For 19 oxide and nitride films the median was 0.8 too, but that range was 0.5 to 1.6, and it predicted the changes between one laboratory's films no better than assuming none. In–Zn and In–Ga–Zn oxides read 0.45 to 0.75, and no oxide of Hf or Zr could be checked. Other temperatures are nearly unchecked, and the cold values can be much lower still, as Si₃N₄'s was at 100 K.", "at_300_k_w_per_m_k": 0.98, "along_x_y_and_z_at_300_k_w_per_m_k": [0.931, 1.16, 0.85], "by_temperature_w_per_m_k": {"100 K": 0.434, "150 K": 0.639, "200 K": 0.788, "250 K": 0.897, "300 K": 0.98, "400 K": 1.09, "500 K": 1.17, "600 K": 1.21}}, "dielectric_response": {"method": "Perturbation theory in r²SCAN+rVV10 by our DFT code, on a shifted 2×2×2 mesh, with the ions' part from the harmonic modes at Γ. One soft mode can dominate that part in a cell.", "known_error": "These weren't themselves checked against measurements. In 356 oxide cells both constants were a median 2% above those of a method in VASP, whose static constant erred by about 25% against measured oxides. That one was 1.6 to 1.8 times too high for five of nine films with much La or Zr, and only 0.4 to 0.6 of the four highest measured constants, those of Nb₂O₅, SrTa₂O₆, LaLuO₃ and a bismuth borate.", "electronic_dielectric_constant": 2.49, "static_dielectric_constant": 4.93, "mean_born_charges_e": {"Mg": 2.02, "N": -2.03, "O": -1.68, "Si": 3.19}}, "run_times": ["r²SCAN+rVV10 relaxation, perturbation theory with a field and Allen–Feldman sums in our DFT code (98 atoms): 402 s on 16 vCPUs (AMD EPYC)."]}